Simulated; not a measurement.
{"formula": "AuSn2Bi", "space_group": "Cmcm", "property": "Bader charges", "method": {"name": "r²SCAN+rVV10, with Bader's analysis of the density", "program": "our DFT code", "known_error": "In our tests on over 100 crystals, our DFT code's and VASP's mean charges of an element differed by 0.01 e in the median, and by about 0.3 e at most, in perchlorates, where our DFT code's match a calculation with all the electrons."}, "notes": ["Sites are numbered by element in the order of the structure's list, and are given only where an element's atoms differ by 0.05 e or more.", "A Bader charge is not an oxidation state: in a salt it's usually smaller, and in an alloy it also counts how the atoms share the space.", "Our own script averages the atoms' charges, and gives any maximum of the density on a bond between two like atoms of a non-metal or metalloid to those atoms.", "Electrons between the atoms, as in an electride, count as an atom's unless the density has a maximum there.", "The values leave out spin–orbit coupling."], "values": {"mean_charges_e": {"Au": -0.86, "Sn": 0.47, "Bi": -0.07}, "charges_of_unlike_sites_e": {"Sn1": 0.59, "Sn2": 0.34}, "mean_basin_volumes_Å3": {"Au": 24.5, "Sn": 24.7, "Bi": 36.1}}, "structure": {"cell": {"a": 3.344, "b": 28.496, "c": 4.622}, "sites": [["Au", "4c", 0, 0.1898, 0.25], ["Sn", "4c", 0, 0.2882, 0.25], ["Sn", "4c", 0, 0.6116, 0.25], ["Bi", "4c", 0, 0.4538, 0.25]], "relaxed_in": "r²SCAN+rVV10", "starting_structure": "a calculated one from the Alexandria database"}, "ground_state": {"method": "r²SCAN+rVV10", "program": "our DFT code", "energy_above_hull_meV_per_atom": 74, "magnetic_order": "none"}, "run_times": {"this_property": ["Our DFT code, r²SCAN+rVV10 single point with Bader charges (8 atoms, 495 k-points): 14 s on 16 vCPUs (AMD EPYC)."]}}